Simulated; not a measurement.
{"formula": "HfTa2Al2", "space_group": "P4/mbm", "property": "relaxed structure and formation energy", "method": {"name": "r²SCAN", "program": "dft", "known_error": "On alloys and other crystals with few anions or none in our tests, it missed measured formation enthalpies by 0.05 eV per atom and volumes by 1.5% on average. Its competing phases and elements may have used any of our builds. Put on one zero, their energies agreed within 0.13 meV per atom in nine of ten, but about one magnetic run in fifty ended in another state."}, "notes": ["A learned potential took the relaxation's first steps, and DFT finished it. No distortion of lower symmetry was looked for, except any that an order of spins or orbitals brings, so the crystal may be unstable against one.", "The values with spin–orbit coupling rest on a further run, with no atom moved. All the others leave it out.", "The hull is built from a list of measured and predicted phases of these elements, in the same method. Most of those were relaxed by a learned potential and then loosely by DFT, which in a few left the potential's cell as it was.", "In our tests the cohesive energies of 22 transition metals missed by 0.4 eV per atom on average, and a compound carries its elements' errors in proportion.", "The states at the Fermi level are averaged over about 0.1 eV.", "The formation energy is relative to hcp Hf, bcc Ta and fcc Al.", "Our list of phases has no other structure of this formula, so none was compared."], "values": {"formation_energy_eV_per_atom": -0.295, "energy_above_hull_meV_per_atom": 76, "cohesive_energy_eV_per_atom": 6.19, "band_gap_eV": 0.0, "states_at_fermi_level_per_eV_per_atom": 0.48, "unenhanced_sommerfeld_coefficient_mJ_per_K2_per_mol_of_atoms": 1.13, "density_g_per_cm3": 11.21, "volume_Å3_per_atom": 17.61, "magnetic_order": "none", "formation_energy_with_spin_orbit_eV_per_atom": -0.299, "band_gap_with_spin_orbit_eV": 0.0, "states_at_fermi_level_with_spin_orbit_per_eV_per_atom": 0.49, "dimensions_of_bonding": 3, "is_polar": false, "nearest_neighbours_Å": {"Al–Al": 2.5, "Ta–Al": 2.68, "Hf–Al": 2.84}, "neighbours": {"Hf": "4 Al at 2.84 Å, 8 Ta at 3.16 Å and 2 Hf at 3.43 Å", "Ta": "6 Al (2 at 2.68 and 4 at 2.76 Å), 4 Hf at 3.16 Å and 3 Ta (2 at 3.43 and 1 at 3.52 Å)", "Al": "1 Al at 2.50 Å, 6 Ta (2 at 2.68 and 4 at 2.76 Å) and 2 Hf at 2.84 Å"}, "lowest_mixture_of_other_formulas": [{"formula": "Ta2Al", "space_group": "P4_2/mnm", "share_of_atoms": 0.6, "formation_energy_eV_per_atom": -0.302, "structure_is_from": "the Materials Project"}, {"formula": "Hf6Al7", "space_group": "R-3m", "share_of_atoms": 0.26, "formation_energy_eV_per_atom": -0.489, "structure_is_from": "Alexandria"}, {"formula": "Hf4Al3", "space_group": "P6/mmm", "share_of_atoms": 0.14, "formation_energy_eV_per_atom": -0.446, "structure_is_from": "the Materials Project"}], "energy_above_that_mixture_meV_per_atom": 76}, "structure": {"cell": {"a": 7.168, "c": 3.427}, "sites": [["Hf", "2a", 0, 0, 0], ["Ta", "4h", 0.1736, 0.6736, 0.5], ["Al", "4g", 0.3767, 0.8767, 0]], "relaxed_in": "r²SCAN", "before_relaxation": {"source": "a calculated one from the Alexandria database", "space_group": "P4/mbm", "cell": {"a": 7.196, "c": 3.443}, "sites": [["Hf", "2a", 0, 0, 0], ["Ta", "4h", 0.1738, 0.6738, 0.5], ["Al", "4g", 0.3766, 0.8766, 0]]}}, "notes_on_the_results": {"notes": ["No lower state came from starting with parallel spins."]}, "run_times": {"relaxation_and_ground_state": ["The learned potential PET-MAD, first guess at the structure, which DFT may not use (10 atoms): 13 s on 4 vCPUs (AMD EPYC).", "r²SCAN single point, 5 runs (10 atoms): from 8 s (180 k-points, light settings) to 19 s (500 k-points) on 4 vCPUs (AMD EPYC), summing to 60 s.", "r²SCAN relaxation (10 atoms, 216 k-points, 5 steps): 22 s on 4 vCPUs (AMD EPYC).", "r²SCAN single point with band energies (10 atoms, 252 k-points, bands at 148 k-points): 7 s on 16 vCPUs (AMD EPYC).", "r²SCAN single point with density of states (10 atoms, 108 k-points, 864-point k-mesh for the density of states): 14 s on 4 vCPUs (AMD EPYC).", "r²SCAN+SOC single point with density of states (10 atoms, 108 k-points, 864-point k-mesh for the density of states): 15 s on 16 vCPUs (AMD EPYC).", "Together these used 13 vCPU-minutes."]}}